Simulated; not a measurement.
{"formula": "YRhGe3", "space_group": "I4mm", "property": "electric field gradients and quadrupole couplings", "method": {"name": "r²SCAN", "program": "dft", "known_error": "In our tests on 74 crystals, 83 quadrupole couplings of various elements lay typically 10% from the measured ones, and within 25% four times in five, though small ones can be far off."}, "notes": ["The gradients are for atoms at rest. Vzz is the tensor's principal value of largest size. A coupling is the size of eQVzz/h, for the isotope's tabulated quadrupole moment Q (Stone, IAEA, INDC(NDS)-0833, 2021). A site's number counts its element's sites in the structure's order."], "caution": "Some of these results are doubtful; see the notes after them.", "structure": {"cell": {"a": 4.339, "c": 10.021}, "sites": [["Y", "2a", 0, 0, 0], ["Rh", "2a", 0, 0, 0.338], ["Ge", "2a", 0, 0, 0.5731], ["Ge", "4b", 0, 0.5, 0.2325]], "relaxed_in": "r²SCAN", "starting_structure": "a calculated one from the Open Quantum Materials Database"}, "values": {"sites": {"Y": {"Vzz_1e21_V_per_m2": 0.63, "asymmetry": 0.0}, "Rh": {"Vzz_1e21_V_per_m2": -3.73, "asymmetry": 0.0}, "Ge1": {"Vzz_1e21_V_per_m2": -9.89, "asymmetry": 0.0, "Vzz_axis": "along c (towards a neighbouring Rh)", "isotope": "73Ge", "quadrupole_coupling_size_MHz": 46.8, "highest_NQR_line_MHz": 7.81}, "Ge2": {"Vzz_1e21_V_per_m2": 15.0, "asymmetry": 0.24, "Vzz_axis": "at right angles to c", "isotope": "73Ge", "quadrupole_coupling_size_MHz": 71.0, "highest_NQR_line_MHz": 11.8}}}, "ground_state": {"method": "r²SCAN", "program": "dft", "energy_above_hull_meV_per_atom": 64, "magnetic_order": "none"}, "notes_on_the_results": {"notes": ["By Löwdin's projections, Ge1's p orbital along the axis of Vzz holds 1.03 electrons, and the two across it 0.93 each on average; Ge2's p orbital along the axis of Vzz holds 0.74 electrons, and the two across it 0.98 each on average. These counts move charge from anions to cations, so they compare only between sites with like neighbours, and to about 0.03 electron. In our tests such counts followed large changes of a gradient, but not always those of about 10%.", "At Y and Rh, a coarser mesh of k-points may change the gradient by up to a quarter, or by 0.04 × 10²¹ V/m² where it is small."]}, "run_times": {"this_property": ["r²SCAN single point with electric field gradients, 2 runs (5 atoms): 34 s (2,025 k-points) and 74 s (4,096 k-points) on 4 vCPUs (Intel Xeon).", "r²SCAN single point (5 atoms, 972 k-points): 34 s on 4 vCPUs (Intel Xeon).", "Together these used 9.5 vCPU-minutes."]}}